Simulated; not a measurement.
{"formula": "CsAgBr2", "space_group": "P4/nmm", "property": "band gap", "method": {"name": "HSE06, without phonons or spin–orbit coupling, but for the values that name the coupling", "program": "dft", "known_error": "In our tests on 80 compounds of Cu or Ag, HSE06 missed the measured gap by 0.35 eV on average, and was usually too narrow."}, "structure": {"origin_choice": 2, "cell": {"a": 5.232, "c": 10.114}, "sites": [["Cs", "2c", 0.25, 0.25, 0.2875], ["Ag", "2c", 0.25, 0.25, 0.8975], ["Br", "2a", 0.75, 0.25, 0], ["Br", "2c", 0.25, 0.25, 0.6391]], "relaxed_in": "r²SCAN+rVV10", "starting_structure": "a calculated one from the Materials Project"}, "values": {"band_gap_eV": 3.14, "gap_type": "indirect", "valence_top_at": "M", "conduction_bottom_at": "Γ", "least_direct_gap_eV": 3.63, "least_direct_gap_at": "Γ", "band_gap_with_spin_orbit_eV": 3.13}, "ground_state": {"method": "r²SCAN+rVV10", "program": "dft", "energy_above_hull_meV_per_atom": 0, "band_gap_eV": 2.43, "magnetic_order": "none"}, "notes_on_the_results": {"notes": ["The gap with spin–orbit coupling is HSE06's, less the 0.01 eV that the coupling takes from the gap in r²SCAN on this structure."]}, "run_times": {"this_property": ["HSE06 single point with band energies (8 atoms, 75 k-points, bands at 3 k-points): 29 s on 16 vCPUs (AMD EPYC).", "r²SCAN single point, 2 runs (8 atoms): 6 s (36 k-points) and 10 s (150 k-points) on 4 vCPUs (AMD EPYC).", "r²SCAN single point with band energies, 2 runs (8 atoms, 36 k-points): 6 s (bands at 9 k-points) and 9 s (bands at 43 k-points) on 4 vCPUs (AMD EPYC).", "r²SCAN+SOC single point with band energies (8 atoms, 36 k-points, with a search for the band edges over many further k-points): 12 s on 16 vCPUs (AMD EPYC).", "Together these used 13 vCPU-minutes.", "Of these, the runs added for a study of the band edges with spin–orbit coupling (methods run: r²SCAN, r²SCAN+SOC) used 5.3 vCPU-minutes.", "A calculation may also rest on runs that weren't added for it."]}}